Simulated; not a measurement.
{"formula": "V3N2", "space_group": "R-3c", "property": "Bader charges", "method": {"name": "r²SCAN, with Bader's analysis of the density", "program": "our DFT code", "known_error": "In our tests on over 100 crystals, our DFT code's and VASP's mean charges of an element differed by 0.01 e in the median, and by about 0.3 e at most, in perchlorates, where our DFT code's match a calculation with all the electrons."}, "notes": ["A Bader charge is not an oxidation state: in a salt it's usually smaller, and in an alloy it also counts how the atoms share the space.", "Our own script averages the atoms' charges, and gives any maximum of the density on a bond between two like atoms of a non-metal or metalloid to those atoms.", "Electrons between the atoms, as in an electride, count as an atom's unless the density has a maximum there."], "structure": {"cell": {"a": 4.858, "c": 14.26}, "sites": [["V", "18e", 0.3228, 0, 0.25], ["N", "12c", 0, 0, 0.1584]], "relaxed_in": "r²SCAN", "starting_structure": "a calculated one, made by putting other elements into a structure from the Materials Project or the Crystallography Open Database and relaxing it with the learned potential PET-OMat"}, "values": {"mean_charges_e": {"V": 1.15, "N": -1.73}, "mean_basin_volumes_Å3": {"V": 9.9, "N": 9.5}}, "ground_state": {"method": "r²SCAN", "program": "our DFT code", "energy_above_hull_meV_per_atom": 47, "magnetic_order": "none"}, "run_times": {"this_property": ["Our DFT code, r²SCAN single point with Bader charges (10 atoms, 1,024 k-points): 16 s on 4 vCPUs (AMD EPYC)."]}}